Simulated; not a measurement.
{"formula": "TlPaCl5", "space_group": "C2/c", "property": "orbital make-up of the electronic states", "method": {"name": "r²SCAN+rVV10, with Löwdin's projections of the states", "program": "our DFT code", "known_error": "In our tests on 61 crystals, our DFT code and VASP agreed within 0.05 eV on a centre and 1 point on a share nine times in ten, but another choice of orbitals often changes a share by 10 to 60% of itself, and typically moves a centre by 0.1 eV, or by 0.3 for an early metal's d and 0.7 for a metal's p."}, "notes": ["Our DFT code projects the states on free atoms' orbitals, made orthogonal by Löwdin's method, and our own script averages over energy, so counts and shares are approximate.", "A shell's centre is the mean energy of the middle 80% of its filled states, over all its element's atoms, and its marks are the means around their 10% and 90% points. Its count includes its share of the bonds, so a formally empty shell has one too.", "Energies are from the valence-band top, and states are counted down to −12 eV, or −17 for Tl 6s, Tl 6p, Pa 6d and Cl 3p. A shell may have gaps between its marks, so its centre is a mean and needn't be a level. Weight in a distant band can pull a mark far out, and the centre too.", "In reality the 5f states of Pa are much changed by spin–orbit coupling and by correlation, which are left out, so their figures are only a rough guide.", "The shares of the highest filled and the lowest empty state are means over any states that are degenerate with them. Those within 0.3 eV can differ, since a flatter band nearby can outweigh that state.", "The rest of the states lies in shells that aren't named, such as most elements' outer s, or in no orbital, as between the atoms. Most metals' empty p shells aren't projected on, so their neighbours' counts and shares take in part of that weight.", "The d shell of Pa is wide enough to take in part of the neighbours' states, so its weight in the filled states can be too high.", "These states are calculated without spin–orbit coupling, which would split Tl 6p.", "The remaining notes are on the crystal's structure and ground state.", "Few compounds of Pa have been made, so a missing competing phase is likelier than usual.", "A partly filled 5f shell has several states in r²SCAN, and a calculation can end in one that is up to 0.1 eV per atom above the lowest, with another gap and another ranking of the magnetic orders.", "r²SCAN puts the filled 5f levels of protactinium too high and the empty ones too low, so the real gap may be much wider than r²SCAN's, as it was by 1.5 to 2 eV in our tests of three dioxides.", "With spin–orbit coupling a gap in r²SCAN+rVV10 is usually too narrow, so it needn't be nearer the real one than the gap without.", "r²SCAN+rVV10 can choose the wrong magnetic order, or give one to a crystal that really has none."], "caution": "The crystal's structure or ground state is in some doubt; see the notes after the results.", "values": {"filled_shells": {"Tl 6s": {"electrons_per_atom": 2.0, "centre_eV": -5.08, "lower_mark_eV": -6.4, "upper_mark_eV": -2.7}, "Tl 6p": {"electrons_per_atom": 0.6, "centre_eV": null, "lower_mark_eV": null, "upper_mark_eV": -3.6}, "Pa 6d": {"electrons_per_atom": 2.1, "centre_eV": null, "lower_mark_eV": null, "upper_mark_eV": -3.7}, "Pa 5f": {"electrons_per_atom": 1.8, "centre_eV": -1.53, "lower_mark_eV": -4.3, "upper_mark_eV": 0.0}, "Cl 3p": {"electrons_per_atom": 5.3, "centre_eV": -4.01, "lower_mark_eV": -5.4, "upper_mark_eV": -3.0}}, "shares_within_0.3_eV_of_the_valence_band_top_percent": {"Pa 5f": 99}, "shares_within_0.3_eV_of_the_conduction_band_bottom_percent": {"Pa 5f": 88, "Cl 3p": 7, "Pa 6d": 1, "Tl 6p": 1, "the rest": 3}, "shares_of_the_highest_filled_state_percent": {"Pa 5f": 99}, "shares_of_the_lowest_empty_state_percent": {"Pa 5f": 90, "Cl 3p": 5, "Pa 6d": 1, "the rest": 4}}, "structure": {"cell": {"a": 11.471, "b": 7.34, "c": 11.065, "beta": 114.12}, "sites": [["Tl", "4e", 0, 0.5026, 0.25], ["Pa", "4a", 0, 0, 0], ["Cl", "4e", 0, 0.0391, 0.25], ["Cl", "8f", 0.1167, 0.3141, 1.0368], ["Cl", "8f", 0.2118, 0.1728, 0.6241]], "relaxed_in": "r²SCAN+rVV10", "starting_structure": "a calculated one from the Alexandria database"}, "ground_state": {"method": "r²SCAN+rVV10", "program": "our DFT code", "energy_above_hull_meV_per_atom": 59, "magnetic_order": "antiferromagnetic", "kind_of_order_is_decided_in_this_method": false}, "notes_on_the_results": {"notes": ["Part of Tl 6p lies far down, among the s bands, which pull its lower mark down to −16.0 eV, and can pull its centre too, which comes out at −6.32 eV, so neither is given as a value.", "Part of Pa 6d lies far down, among the s bands, which pull its lower mark down to −16.2 eV, and can pull its centre too, which comes out at −6.67 eV, so neither is given as a value.", "The remaining notes are on the crystal's structure and ground state.", "The crystal's relaxation moved far from the starting structure.", "The ground state's moments on protactinium are the spins alone, without the orbital moments that spin–orbit coupling brings. The real moments on protactinium, and their order, may be quite different, or they may vanish.", "The magnetic order is undecided, since the lowest states are too close to rank with confidence.", "The gap depends on the order: in r²SCAN+rVV10 and on the same k-points, another state, with a net moment of 1.0 μB per formula unit, has a gap that is 0.13 eV narrower."]}, "run_times": {"this_property": ["Our DFT code, r²SCAN+rVV10 single point with density of states (14 atoms, 5×5×5 k-mesh, 10×10×10 k-mesh for the density of states, spin-polarised): 16 min on 16 vCPUs (Intel Xeon)."]}}